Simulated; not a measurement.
{"formula": "ZrTi2Au6", "space_group": "C2/m", "property": "orbital make-up of the electronic states", "method": {"name": "r²SCAN, with Löwdin's projections of the states", "program": "our DFT code", "known_error": "In our tests on 61 crystals, our DFT code and VASP agreed within 0.05 eV on a centre and 1 point on a share nine times in ten, but another choice of orbitals often changes a share by 10 to 60% of itself, and typically moves a centre by 0.1 eV, or by 0.3 for an early metal's d and 0.7 for a metal's p."}, "notes": ["Our DFT code projects the states on free atoms' orbitals, made orthogonal by Löwdin's method, and our own script averages over energy, so counts and shares are approximate.", "A shell's centre is the mean energy of the middle 80% of its filled states, over all its element's atoms, and its marks are the means around their 10% and 90% points. Its count includes its share of the bonds, so a formally empty shell has one too.", "Energies are from the Fermi level, and states are counted down to −12 eV, or −17 for Zr 4d and Ti 3d. A shell may have gaps between its marks, so its centre is a mean and needn't be a level. Weight in a distant band can pull a mark far out, and the centre too.", "Densities of states are of both spins, and are converged to about 5%, except beside narrow peaks and in dips. Those at the Fermi level are averaged over about 0.1 eV, so beside a steep edge they take in its tail.", "The rest of the states lies in shells that aren't named, such as most elements' outer s, or in no orbital, as between the atoms. Most metals' empty p shells aren't projected on, so their neighbours' counts and shares take in part of that weight.", "These states are calculated without spin–orbit coupling, which would split Au 5d.", "The remaining notes are on the crystal's structure and ground state.", "r²SCAN can give a metal moments that are too large, or that the real one lacks, and can choose the wrong order."], "structure": {"cell": {"a": 4.937, "b": 15.096, "c": 4.948, "beta": 119.95}, "sites": [["Zr", "2a", 0, 0, 0], ["Ti", "4h", 0, 0.1669, 0.5], ["Au", "4i", 0.3299, 0, 0.6668], ["Au", "8j", 0.1644, 0.3324, 0.8334]], "relaxed_in": "r²SCAN", "starting_structure": "a calculated one from the Alexandria database"}, "values": {"filled_shells": {"Zr 4d": {"electrons_per_atom": 3.1, "centre_eV": -3.24, "lower_mark_eV": -6.9, "upper_mark_eV": -0.4}, "Ti 3d": {"electrons_per_atom": 2.9, "centre_eV": -1.86, "lower_mark_eV": -6.0, "upper_mark_eV": -0.2}, "Au 5d": {"electrons_per_atom": 9.6, "centre_eV": -5.26, "lower_mark_eV": -6.8, "upper_mark_eV": -3.6}}, "states_at_the_fermi_level_per_eV_per_atom": 0.62, "mean_states_per_eV_per_atom_in_ranges_from_the_fermi_level": {"−1.5 to 0 eV": 0.5, "−0.3 to 0 eV": 0.54, "0 to 0.3 eV": 0.53, "0 to 1.5 eV": 0.98}, "shares_at_the_fermi_level_percent": {"Ti 3d": 51, "Zr 4d": 19, "Au 5d": 9, "the rest": 21}, "states_at_the_fermi_level_per_eV_per_atom_of_its_element": {"Zr 4d": 1.07, "Ti 3d": 1.42, "Au 5d": 0.086}}, "ground_state": {"method": "r²SCAN", "program": "our DFT code", "energy_above_hull_meV_per_atom": 95, "magnetic_order": "antiferromagnetic"}, "notes_on_the_results": {"notes": ["Within 1.5 eV of the Fermi level the density of states, per eV and atom and averaged over about 0.1 eV, is highest (1.33) at +1.40 eV. Within 1.5 eV of the Fermi level it is lowest (0.26) at −1.20 eV."]}, "run_times": {"this_property": ["Our DFT code, r²SCAN single point with density of states (18 atoms, 256 k-points, 1,568-point k-mesh for the density of states, spin-polarised): 10 min on 16 vCPUs (Intel Xeon)."]}}